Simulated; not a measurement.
{"formula": "K3YF6", "space_group": "P2_1/c", "property": "relaxed structure and ground state", "method": {"name": "RPBE", "program": "dft", "in_general": "The crystal is relaxed with density functional theory in a plane-wave PAW code, using RPBE, a GGA functional, with spin. DFT starts from a learned potential's guess (PET-MAD or PET-OMat) where that lies near the starting structure, and from the starting structure too where the guess goes far. A few collinear magnetic orders are tried wherever a moment survives, and the relaxation keeps the starting symmetry unless such an order lowers it. All this is at 0 K, for perfectly ordered crystals, without zero-point energy, spin–orbit coupling, a Hubbard U or long-range dispersion forces."}, "structure": {"cell": {"a": 6.564, "b": 6.785, "c": 11.461, "beta": 124.5}, "sites": [["K", "2a", 0, 0, 0], ["K", "4e", 0.2301, 0.0456, 0.7435], ["Y", "2d", 0.5, 0, 0.5], ["F", "4e", 0.1783, 0.1748, 0.4533], ["F", "4e", 0.2619, 0.7342, 0.4278], ["F", "4e", 0.3925, 0.0601, 0.2819]], "relaxed_in": "RPBE", "starting_structure": "a calculated one from the Materials Project", "before_relaxation": {"space_group": "P2_1/c", "cell": {"a": 6.282, "b": 6.567, "c": 10.779, "beta": 124.17}, "sites": [["K", "2a", 0, 0, 0], ["K", "4e", 0.2237, 0.0563, 0.7431], ["Y", "2d", 0.5, 0, 0.5], ["F", "4e", 0.1695, 0.1776, 0.4501], ["F", "4e", 0.252, 0.7318, 0.4235], ["F", "4e", 0.3944, 0.0634, 0.2741]]}}, "values": {"volume_Å3_per_atom": 21.04, "density_g_per_cm3": 2.53, "formation_energy_eV_per_atom": -3.267, "band_gap_eV": 6.42, "least_direct_gap_eV": 6.47, "magnetic_order": "none"}, "notes_on_the_results": {"notes": ["Relaxed K₃YF₆: space group P2_1/c, 20 atoms in the primitive cell, 21.04 Å³ per atom, 2.53 g/cm³", "Neighbours: K1 has 6 F (2 at 2.69, 2 at 2.79 and 2 at 2.80 Å) [KF₆ octahedron, angles 84 to 96°]. K2 has 7 F at 2.75 to 3.27 Å [1 more F at 3.57 Å]. Y has 6 F (2 at 2.21 and 4 at 2.22 Å) [YF₆ octahedron]. F1 has 1 Y at 2.21 Å and 4 K (2 at 2.69 to 2.77 and 2 at 3.23 to 3.27 Å). F2 has 1 Y at 2.22 Å and 3 K (1 at 2.76, 1 at 2.79 and 1 at 3.06 Å). F3 has 1 Y at 2.22 Å and 3 K (1 at 2.75, 1 at 2.80 and 1 at 2.82 Å). The shortest K–K distance is 3.85 Å and K–Y 3.92 Å.", "Formation energy: −3.267 eV per atom, from bcc K (space group Im-3m), hcp Y (space group P6_3/mmc) and F₂ molecules.", "Magnetism: no moments survive from a start with parallel spins.", "Band gap (RPBE): 6.42 eV, indirect, from the zone-boundary point k = (0.5, 0, 0) to Γ. The least direct gap is 6.47 eV, at Γ. Here k is in the reciprocal axes of the conventional cell."]}, "run_times": {"this_calculation": ["RPBE single point, 2 runs (20 atoms): 12 s (24 k-points, spin-polarised) and 13 s (96 k-points) on 4 vCPUs (AMD EPYC).", "RPBE relaxation, 2 runs (20 atoms, 24 k-points): 7 s (2 steps) and 11 s (6 steps) on 4 vCPUs (AMD EPYC).", "RPBE single point with band energies (20 atoms, 24 k-points, bands at 81 k-points): 8 s on 16 vCPUs (AMD EPYC).", "RPBE single point with band energies (20 atoms, 24 k-points, bands at 26 k-points): 13 s on 4 vCPUs (AMD EPYC).", "Together these used 5.9 vCPU-minutes."]}}